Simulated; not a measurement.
{"formula": "Zr5Ge2As2", "space_group": "Cmce", "property": "orbital make-up of the electronic states", "method": {"name": "r²SCAN, with Löwdin's projections of the states", "program": "our DFT code", "known_error": "In our tests on 61 crystals, our DFT code and VASP agreed within 0.05 eV on a centre and 1 point on a share nine times in ten, but another choice of orbitals often changes a share by 10 to 60% of itself, and typically moves a centre by 0.1 eV, or by 0.3 for an early metal's d and 0.7 for a metal's p."}, "notes": ["Our DFT code projects the states on free atoms' orbitals, made orthogonal by Löwdin's method, and our own script averages over energy, so counts and shares are approximate.", "A shell's centre is the mean energy of the middle 80% of its filled states, over all its element's atoms, and its marks are the means around their 10% and 90% points. Its count includes its share of the bonds, so a formally empty shell has one too.", "Energies are from the Fermi level, and states are counted down to −17 eV. A shell may have gaps between its marks, so its centre is a mean and needn't be a level. Weight in a distant band can pull a mark far out, and the centre too.", "Densities of states are of both spins, and are converged to about 5%, except beside narrow peaks and in dips. Those at the Fermi level are averaged over about 0.1 eV, so beside a steep edge they take in its tail.", "The rest of the states lies in shells that aren't named, such as most elements' outer s, or in no orbital, as between the atoms. Most metals' empty p shells aren't projected on, so their neighbours' counts and shares take in part of that weight."], "structure": {"cell": {"a": 13.665, "b": 7.2, "c": 7.145}, "sites": [["Zr", "4a", 0, 0, 0], ["Zr", "16g", 0.1371, 0.1642, 0.3357], ["Ge", "8f", 0, 0.1313, 0.6305], ["As", "8d", 0.2013, 0, 0]], "relaxed_in": "r²SCAN", "starting_structure": "a calculated one from the Alexandria database"}, "values": {"filled_shells": {"Zr 4d": {"electrons_per_atom": 3.1, "centre_eV": -2.37, "lower_mark_eV": -6.6, "upper_mark_eV": -0.5}, "Ge 4s": {"electrons_per_atom": 1.3, "centre_eV": -9.39, "lower_mark_eV": -10.5, "upper_mark_eV": -6.7}, "Ge 4p": {"electrons_per_atom": 3.0, "centre_eV": -3.31, "lower_mark_eV": -5.7, "upper_mark_eV": -1.9}, "As 4s": {"electrons_per_atom": 1.5, "centre_eV": -11.74, "lower_mark_eV": -12.2, "upper_mark_eV": -10.4}, "As 4p": {"electrons_per_atom": 3.7, "centre_eV": -3.81, "lower_mark_eV": -5.3, "upper_mark_eV": -2.3}}, "states_at_the_fermi_level_per_eV_per_atom": 0.29, "mean_states_per_eV_per_atom_in_ranges_from_the_fermi_level": {"−1.5 to 0 eV": 0.56, "−0.3 to 0 eV": 0.27, "0 to 0.3 eV": 0.41, "0 to 1.5 eV": 0.6}, "shares_at_the_fermi_level_percent": {"Zr 4d": 85, "Ge 4p": 5, "As 4p": 4, "the rest": 5}, "states_at_the_fermi_level_per_eV_per_atom_of_its_element": {"Zr 4d": 0.44, "Ge 4s": 0.006, "Ge 4p": 0.061, "As 4s": 0.003, "As 4p": 0.051}}, "ground_state": {"method": "r²SCAN", "program": "our DFT code", "energy_above_hull_meV_per_atom": 0, "magnetic_order": "none"}, "notes_on_the_results": {"notes": ["Within 1.5 eV of the Fermi level the density of states, per eV and atom and averaged over about 0.1 eV, is highest (0.75) at −0.90 eV. It stays above half of that from −1.23 to −0.28 eV. Within 1.5 eV of the Fermi level it is lowest (0.24) at −0.10 eV."]}, "run_times": {"this_property": ["Our DFT code, r²SCAN single point with density of states (18 atoms, 180 k-points, 1,089-point k-mesh for the density of states): 69 s on 16 vCPUs (AMD EPYC)."]}}